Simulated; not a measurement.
{"kind": "the pinning of a ferroelectric domain wall by a point defect", "material": "AlN", "phase": "wurtzite (P6₃mc), whose non-polar parent has flat hexagonal layers. That phase is assumed, and needn't be the stable one, nor switch in practice", "condition": "on its own relaxed lattice", "wall": "180° wall on (10-10), the zigzag inversion boundary IDB*", "defect": "Er in place of Al, neutral", "site": "at (0.333, 0.667, 0) of the non-polar parent's cell", "method": "Plane-wave PAW DFT at 0 K, with no applied field and no zero-point energy, in our DFT code, whose builds are named with the runs below. The main method is r²SCAN+rVV10, on whose forces the structures were relaxed. The periodic cell has 216 sites and two walls, and is 24 Å long. Its vectors are held at the clean cell's, midway through a step. The defect repeats every 9.3 Å along the wall, one to 93 Å², and every energy is for that area. One wall was put at 4 places, 2.7 Å apart. At each, the defect began on its own site, wherever the switching had carried that, and its diffusion wasn't searched. Deep in a domain the defect lies 7.2 Å or more from either wall. Each time DFT relaxed it, the learned potential PET-MAD then relaxed 11 shaken copies, and DFT tried the lowest other forms that it found, and those from the wall's other places, if any. A wall's stated distance leaves out any slide or lean of under a fifth of a step. At its lowest place, the host's moves and any empty site count from a clean cell whose wall lies only about there, which can shift them by 0.1 Å or more. A climbing elastic band joins each place to the next. It began on the clean wall's path, and on another too where PET-MAD found a lower one from other orders of the moving rows. The wall was held flat, so that all the rows of atoms in one plane reverse together, and PET-MAD proposed the band's steps. A wall that moves row by row meets lower barriers. The values in r²SCAN, PBEsol, LDA and HSE06 are single points on the main method's structures, stretched to each one's own lattice, which tend to agree better than separate relaxations would. Our DFT code's energies are on a shifted 2×2×1 k-mesh, at a cutoff of 540 eV (510 in HSE06). Its search for lower electronic states was on for each of those points, which were closed shells, without spin. Er's 4f shell is held in the core, as in a 3+ ion.", "numerical_checks": "For 55 cases in AlN, GaN and ZnO, a cell of 1.5 or 2 times the area, with longer columns, changed 54 bindings by 0.012 eV on average (7% of their mean size, and 0.15 eV at most, though some under 0.04 eV rose by half or more), and one by 0.22 eV, or 46% (GaN's N vacancy with a charge of +3, which took another form in the wider cell). But the barrier through the defect, less the clean wall's, fell in 46 of the 47 that have one, on average by about 100% of its mean size, and in nine enough to change its sign. For three defects in PbTiO₃, at 2.25 times the area, those two changes were 27% and 87%. For six at HfO₂'s Pbca wall, at twice the area, they were 7% and 104%, and for a charged vacancy the second changed sign. At another of HfO₂'s (010) walls three bindings fell by 8 to 38%, most for a charged vacancy that had held the wall partway through a step. So barriers, and such bindings, hold only for the cell that is named. Other walls of fluorites, and the niobates, hadn't been compared so. In 16 cases VASP's bindings on the same structures differed by 4% on average. Three times as many shaken copies changed none of 15 defects in AlN, HfO₂ and PbTiO₃ by over 1 meV, but shakes can miss a lower form altogether. Only fluorites can have had such starts, and the method says if they did. ", "series": ["The 180° wall on (10-10), the zigzag inversion boundary IDB*, in AlN, on its own relaxed lattice, with a defect at (0.333, 0.667, 0) of the non-polar parent's cell, in a supercell of 216 sites, changing the defect"], "lab_check": "No measured barrier or binding energy was found, nor any directly measured wall energy, so those are unchecked. The main method met five of six marks on walls' structure and gap, which were set beforehand. At GaN's (10-10) wall one domain's Ga layers lie 7.5 pm along c from the other's N layers, against a measured 8 ± 1 (7% less), and the wall expands by 4.7 pm, against 0 ± 4, which is the miss (1.7% of the planes' spacing; Labat et al., doi:10.1021/acsnano.5b03857). That plane is lower than (11-20), as is seen. The gap there is unchanged within 0.4%, where luminescence suggests a fall of 0.55% (arXiv:1607.04036). That met its mark only barely, so small changes of a gap shouldn't be trusted. In GaN with 31% Sc, the steps between facing columns are 2% larger for the metals, and 15% smaller for N, than those imaged in a film that its authors modelled at that share (arXiv:2312.08645).", "frame": "The wall lies in the xy plane, with the domain A above it and B below, and a step moves it upwards, so that B grows. From the non-polar parent, A's cations are shifted against its anions towards +x, and B's towards −x, and at a 90° wall both towards +z as well. A row is a line of atoms along x.", "meanings": "The binding energy is how far the lowest of the wall's places lies below the defect deep in the domain that it prefers. It's about zero or negative for a defect that repels the wall. The highest climb is the largest rise from any place to a later one as the wall passes, where steps beyond those calculated are taken to have the clean barrier.", "binding_energy_eV": {"r²SCAN+rVV10": 0.032, "r²SCAN": 0.03, "PBEsol": 0.049, "LDA": 0.05, "HSE06": 0.045}, "energy_deep_in_B_less_that_deep_in_A_eV": {"r²SCAN+rVV10": 0.0, "r²SCAN": 0.0, "PBEsol": 0.0, "LDA": 0.0, "HSE06": 0.0}, "clean_wall's_barrier_eV": {"r²SCAN+rVV10": 3.109, "r²SCAN": 3.11, "PBEsol": 2.868, "LDA": 2.976, "HSE06": 3.071}, "barrier_of_the_step_through_the_defect_upwards_and_downwards_eV": {"r²SCAN+rVV10": [3.37, 3.249], "r²SCAN": [3.374, 3.262], "PBEsol": [3.088, 2.97], "LDA": [3.196, 3.073], "HSE06": [3.342, 3.217]}, "highest_climb_to_pass_the_defect_upwards_and_downwards_eV": {"r²SCAN+rVV10": [3.37, 3.338], "r²SCAN": [3.38, 3.349], "PBEsol": [3.088, 3.039], "LDA": [3.196, 3.146], "HSE06": [3.342, 3.296]}, "agreement": "The methods agree on the sign of the defect's binding energy to the wall, and span 40% of the largest value. The methods agree on the sign of the barrier of the step through the defect, as the mean of its two directions, less the clean wall's, and span 24% of the largest value. The methods agree on the sign of the highest climb to pass the defect, in the harder direction, less the clean wall's barrier, and span 19% of the largest value.", "as_the_wall_passes": {"states": ["defect deep in A", "wall 3.6 Å below the defect", "top of band 1", "wall 0.9 Å below the defect", "top of band 2", "wall 1.8 Å above the defect", "top of band 3", "wall 4.5 Å above the defect", "defect deep in B"], "energies_eV": {"r²SCAN+rVV10": [0.0, -0.029, 3.131, -0.032, 3.338, 0.089, 3.132, 0.005, 0.0], "r²SCAN": [0.0, -0.03, 3.132, -0.025, 3.349, 0.087, 3.131, 0.005, 0.0], "PBEsol": [0.0, -0.022, 2.871, -0.049, 3.039, 0.068, 2.892, 0.004, 0.0], "LDA": [0.0, -0.023, 2.978, -0.05, 3.146, 0.073, 3.001, 0.004, 0.0], "HSE06": [0.0, -0.026, 3.078, -0.046, 3.296, 0.079, 3.094, 0.004, 0.0]}}, "in_r²SCAN+rVV10": {"clean_wall_energy_mJ_per_m2": 257, "single_domain": {"lattice_Å": {"a": 3.104, "c": 4.973}, "change_of_polarisation_as_the_wall_passes_by_Berry_phases_µC_per_cm2": 269.7}, "deep_in_A": {"Er in place of Al": {"distances_to_the_nearest_counter_ions_Å": [2.14, 2.14, 2.15, 2.18, 2.94], "Bader_charge": 1.89}, "furthest_move_of_a_host_atom": "N, by 0.29 Å"}, "deep_in_B": {"Er in place of Al": {"distances_to_the_nearest_counter_ions_Å": [2.14, 2.14, 2.15, 2.18, 2.94], "Bader_charge": 1.89}, "furthest_move_of_a_host_atom": "N, by 0.29 Å"}, "at_the_lowest_of_the_wall's_places": {"Er in place of Al": {"distances_to_the_nearest_counter_ions_Å": [2.13, 2.13, 2.14, 2.25, 2.72], "Bader_charge": 1.9}, "furthest_move_of_a_host_atom": "N, by 0.31 Å"}}, "from_the_last_filled_level_to_the_first_empty_one_on_the_k-mesh_deep_in_A_deep_in_B_and_at_the_lowest_place_eV": {"r²SCAN+rVV10": [5.44, 5.43, 5.11], "HSE06": [6.23, 6.22, 5.95], "with_the_walls_and_no_defect": {"r²SCAN+rVV10": 5.5, "HSE06": 6.26}}, "structure_in_r²SCAN+rVV10": {"about": "The atoms within 3.9 Å of the defect at the lowest of the wall's places, in Å from it.", "atoms": ["Er 0.000 0.000 0.000", "N -0.452 -1.785 1.067", "N -0.452 1.785 1.067", "N 0.210 0.000 -2.134", "N 2.255 0.000 -0.028", "N -2.716 0.000 0.047", "Al 2.096 0.000 -1.910", "Al -2.304 -1.628 0.969", "Al -2.304 1.628 0.969", "Al 0.235 -3.148 0.057", "Al 0.235 3.148 0.057", "Al 0.232 -1.598 2.770", "Al 0.232 1.598 2.770", "Al -0.433 1.580 -2.802", "Al -0.433 -1.581 -2.802", "Al 2.749 -1.546 0.892", "Al 2.749 1.546 0.892", "Al -2.898 0.000 -1.861", "N 0.139 3.091 -1.839", "N 0.139 -3.092 -1.839", "N -0.357 0.000 3.606", "N 2.133 1.554 2.697", "N 2.133 -1.554 2.698", "N 2.157 3.102 0.033", "N 2.157 -3.103 0.033"]}, "run_times": ["r²SCAN+rVV10 relaxation of the unit cell in our DFT code, with starts or steps proposed by the learned potential PET-MAD, and its Berry phases (4 atoms): 26 s on 8 vCPUs (AMD EPYC).", "r²SCAN+rVV10 relaxations and elastic bands of a clean wall in our DFT code, with starts or steps proposed by the learned potential PET-MAD (36 atoms): 259 s on 8 vCPUs (AMD EPYC).", "r²SCAN+rVV10 single points in our DFT code, with a search for lower electronic states, 2 runs (36 to 216 atoms): 39 to 346 s each on 8 vCPUs (AMD EPYC).", "r²SCAN+rVV10 relaxations and elastic bands of the clean wall in the defect's cell, in our DFT code, with starts or steps proposed by the learned potential PET-MAD (216 atoms): 1,138 s on 16 vCPUs (AMD EPYC).", "r²SCAN+rVV10 relaxations of the defect with the wall at one place, in our DFT code, with starts or steps proposed by the learned potential PET-MAD, 6 runs (216 atoms): 128 to 224 s each on 16 vCPUs (AMD EPYC, AMD EPYC 9755, Intel Xeon, Intel Xeon 6975P-C).", "r²SCAN+rVV10 relaxations in our DFT code, where the defect's forms at the wall's places differed, from each other's: 7 s on 16 vCPUs (Intel Xeon).", "r²SCAN+rVV10 elastic bands of one step of the wall, in our DFT code, with starts or steps proposed by the learned potential PET-MAD, 3 runs (216 atoms): 883 to 2,661 s each on 16 vCPUs (AMD EPYC, Intel Xeon 6975P-C, Intel Xeon Platinum 8259CL).", "r²SCAN relaxation of the unit cell in our DFT code, with starts or steps proposed by the learned potential PET-MAD, and its Berry phases (4 atoms): 22 s on 8 vCPUs (AMD EPYC).", "r²SCAN single points in our DFT code, with a search for lower electronic states (216 atoms): 166 s on 8 vCPUs (AMD EPYC).", "PBEsol relaxation of the unit cell in our DFT code, with starts or steps proposed by the learned potential PET-MAD, and its Berry phases (4 atoms): 20 s on 8 vCPUs (AMD EPYC).", "PBEsol single points in our DFT code, with a search for lower electronic states (216 atoms): 149 s on 8 vCPUs (AMD EPYC).", "LDA relaxation of the unit cell in our DFT code, with starts or steps proposed by the learned potential PET-MAD, and its Berry phases (4 atoms): 17 s on 8 vCPUs (AMD EPYC).", "LDA single points in our DFT code, with a search for lower electronic states (216 atoms): 111 s on 8 vCPUs (AMD EPYC).", "HSE06 relaxation of the unit cell in our DFT code, with starts or steps proposed by the learned potential PET-MAD (4 atoms): 19 s on 8 vCPUs (AMD EPYC).", "HSE06 single points in our DFT code, with a search for lower electronic states (216 atoms): 57 s on one H200.", "r²SCAN+rVV10 single points in our DFT code, with a search for lower electronic states (216 atoms): 3,029 s on 16 vCPUs (Intel Xeon).", "r²SCAN single points in our DFT code, with a search for lower electronic states (216 atoms): 802 s on 16 vCPUs (AMD EPYC).", "PBEsol single points in our DFT code, with a search for lower electronic states (216 atoms): 1,052 s on 16 vCPUs (AMD EPYC 9755).", "LDA single points in our DFT code, with a search for lower electronic states (216 atoms): 568 s on 16 vCPUs (Intel Xeon 6975P-C).", "HSE06 single points in our DFT code, with a search for lower electronic states (216 atoms): 21,383 s on 16 vCPUs (Intel Xeon)."]}